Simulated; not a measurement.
{"what": "The least recoil energy that knocks H off a surface, as in sputtering and in the ion step of plasma atomic layer etching", "surface": "bare Ru(0001), then modified (added H: 4 in the cell, or 5.3 per nm²)", "kick": "It's given to the H atom, along the outward normal.", "series": "Other records change the material, its ending, the modifier, its coverage, the kicked atoms or the angle.", "method": "Born–Oppenheimer molecular dynamics in plane-wave PAW DFT, with r²SCAN in VASP, a cutoff of 400 eV and no dipole correction. It has a shifted 2×2 mesh, Gaussian smearing of 0.2 eV, whose free energy it follows, and the PAW files H and Ru.", "search": "The kicked atoms are given one common velocity, and the rest start still, at 0 K. Velocity Verlet moves them on VASP's forces, with no thermostat and a time step that keeps each move under about 0.1 Å. As bonds stretch, the electrons are solved again from spin-polarised starts, and a lower state is taken. A trial near the threshold then goes back to about where that state became the lower. The energy that it still gains is added to the outward motion of the kicked atoms and their ligands. A trial ends once the leading atom has turned back, or has come clear, with whatever it carries, by 2.5 Å more than the covalent radii's sum and at least 4 Å, or by 0.8 Å less once it's over the whole slab and pulled by under 0.2 eV/Å. One that does neither in 1.6 ps or 700 steps, or that nears the slab's next image, counts as not leaving. One that is clear counts as leaving if it has energy to spare. That is its kinetic energy along the normal, less the binding that remains and the numerical drift of the total energy, of which a hot molecule, or one with atoms that weren't kicked, is charged only its rise's share. The binding comes from the slab and the fragment calculated apart, each neutral and as it stands. Kicks are tried until one that takes it off and one that doesn't lie within 6%. That assumes that a stronger kick never does less, which can fail where the atom runs into others or can take them with it. Where that seemed likely, a weaker kick was tried too.", "limits": "This is one site and one direction, and counts only the first flight. What leaves is taken to be neutral, and the electrons stay in their lowest state that was found. Their total spin is free to change, which a real flight may be too quick for, and would then cost more. There are no vibrations, which would spread the threshold, and no spin–orbit coupling, which would lower it for a heavy open-shell atom. It isn't the ion energy at which sputtering begins, since an ion passes on only part of its energy, and that has to be turned outwards.", "check_against_measurements": "Three thresholds in r²SCAN were checked against electron-beam damage. A threshold's largest part is the energy to free an atom, which was checked by 24 elements' cohesive energies, without zero-point or spin–orbit terms. In r²SCAN those are a mean of 0.36 eV (6%) off, and the differences between elements 0.51 eV (25%), of which 94% have the right sign. The three thresholds meet the marks that were set beforehand, but those differences miss theirs, of 20%, so a comparison between elemental solids is rough. Its bonds to other elements weren't checked.", "slab": "Ru₆₀H₄, over 76 Å². The slab was cut from the bulk crystal, with 5 atomic layers. The lowest 2 are held at the bulk's places. The modified layer is the lowest, in r²SCAN+rVV10 in our DFT code, of those that learned potentials proposed after 7,877 trial structures. A plasma leaves a layer that is less ordered, and often thicker. Its lattice is r²SCAN+rVV10's, from our DFT code. Its free atoms were relaxed in r²SCAN in VASP, to a largest force of 0.04 eV/Å.", "threshold_in_r²SCAN": {"eV": 2.96, "between_eV": [2.876, 3.034], "found": "where the spare energy vanishes, by interpolation", "the_H_leaves_just_above_it_as": "H", "ratio_to_the_frozen_removal_energy": 1.01}, "the_kicked_atoms": {"about": "In r²SCAN, before the kick. Bonds are judged by distance, up to 1.25 times the covalent radii's sum, but none is counted between a compound's cations, and only one for an H on a non-metal. Bader's charges scatter by about 0.1 e between like atoms.", "kicked_mass_Da": 1.0, "depth_of_the_H_under_the_highest_atom_Å": 0.0, "bonds_to_the_rest_Å": {"H–Ru": [1.88, 1.88, 1.94]}, "Bader_charges_e": {"the_kicked_H": -0.25, "mean_of_the_atoms_that_hold_it": {"Ru": 0.09}}}, "frozen_removal_energy": {"about": "The energy to take the kicked atoms far away with every atom frozen, theirs and the slab's, as single points on the r²SCAN structure. The slab and the free atoms are each neutral, and each the lowest that a few starting spins led to. The other methods start from r²SCAN's electronic states, and only rVV10 has long-range dispersion. Nothing relaxes, so it's more than a desorption energy.", "eV": {"r²SCAN": 2.94, "r²SCAN+rVV10": 2.99, "PBEsol": 3.09, "RPBE": 2.67}, "the_methods": "agree that it costs energy", "spread_eV": 0.42, "spread_%_of_r²SCAN's": 14.2, "moments_in_r²SCAN_μB": {"free H": 1, "the slab that is left": 0.0}}, "trials_in_r²SCAN": [{"kick_eV": 2.876, "outcome": "H comes clear, but would fall back", "after_fs": 33, "steps_calculated": 31, "highest_rise_Å": 2.41, "kinetic_energy_along_the_normal_eV": 0.0, "binding_that_remains_eV": 0.1, "spare_eV": -0.09, "gained_by_changes_of_spin_state_eV": 0.01, "drift_of_the_total_energy_%_of_the_kick": -0.4}, {"kick_eV": 3.034, "outcome": "H leaves", "after_fs": 21, "steps_calculated": 28, "highest_rise_Å": 2.44, "kinetic_energy_along_the_normal_eV": 0.16, "binding_that_remains_eV": 0.09, "spare_eV": 0.08, "gained_by_changes_of_spin_state_eV": 0.02, "drift_of_the_total_energy_%_of_the_kick": -0.4}, {"kick_eV": 4.419, "outcome": "H leaves", "after_fs": 11, "steps_calculated": 27, "highest_rise_Å": 2.41, "kinetic_energy_along_the_normal_eV": 1.56, "binding_that_remains_eV": 0.1, "spare_eV": 1.47, "gained_by_changes_of_spin_state_eV": 0.02, "drift_of_the_total_energy_%_of_the_kick": -0.3}], "the_slowest_flight_that_left": {"about": "In r²SCAN, after the kick of 3.034 eV. The rise, the kinetic energy and the pull are along the normal, for the centre of mass of the kicked atoms with any ligands that hung on them, less any that have broken away. Their moment is that within the PAW spheres, which hold only part of it.", "columns": ["fs", "rise_Å", "kinetic_energy_eV", "the_cell's_potential_energy_eV", "pull_back_eV_per_Å", "moment_μB"], "rows": [[2.3, 0.54, 2.47, 0.56, 1.8, 0.0], [5.06, 1.06, 1.41, 1.62, 2.03, 0.0], [9.04, 1.58, 0.56, 2.45, 0.99, 0.27], [14.02, 2.01, 0.28, 2.73, 0.42, 0.34]], "hardest_pull_eV_per_Å": 2.07, "at_a_rise_of_Å": 0.89, "as_H_comes_clear": {"angle_from_the_normal_deg": 14, "kinetic_energy_of_its_sideways_motion_eV": 0.01, "kinetic_energy_of_the_slab_eV": 0.01, "largest_move_of_an_atom_of_the_slab_Å": 0.03}}, "least_energy_of_a_particle_that_could_give_the_kick": {"about": "By the kinematics of one elastic head-on collision, from the r²SCAN threshold. They hold only for one direct hit from behind the atom, as by an electron that has crossed a thin foil, and aren't thresholds for a plasma's ions.", "an_ion_eV": {"He": 4.61, "Ne": 16.3, "Ar": 30.8, "Kr": 63.0, "Xe": 97.9}, "an_electron_keV": 1.36}, "tests_of_the_method": {"The frozen removal energy in r²SCAN on a shifted 4×4 mesh": {"eV": 2.97, "difference_eV": 0.03, "difference_%": 1.0}}, "structure": {"about": "In Å, with atoms counted from 0.", "cell": [[9.343, 0.0, 0.0], [-4.671, 8.091, 0.0], [0.0, 0.0, 23.5]], "symbols": ["Ru", "Ru", "Ru", "Ru", "Ru", "Ru", "Ru", "Ru", "Ru", "Ru", "Ru", "Ru", "Ru", "Ru", "Ru", "Ru", "Ru", "Ru", "Ru", "Ru", "Ru", "Ru", "Ru", "Ru", "Ru", "Ru", "Ru", "Ru", "Ru", "Ru", "Ru", "Ru", "Ru", "Ru", "Ru", "Ru", "Ru", "Ru", "Ru", "Ru", "Ru", "Ru", "Ru", "Ru", "Ru", "Ru", "Ru", "Ru", "Ru", "Ru", "Ru", "Ru", "Ru", "Ru", "Ru", "Ru", "Ru", "Ru", "Ru", "Ru", "H", "H", "H", "H"], "positions": [[-1.557, 5.394, 2.0], [3.114, 0.0, 2.0], [0.779, 1.348, 2.0], [0.779, 4.045, 2.0], [0.779, 6.742, 2.0], [3.114, 2.697, 2.0], [3.114, 5.394, 2.0], [7.786, 0.0, 2.0], [5.45, 1.348, 2.0], [5.45, 4.045, 2.0], [-3.893, 6.742, 2.0], [-1.557, 2.697, 2.0], [-0.779, 4.045, 4.126], [-0.779, 6.742, 4.126], [1.557, 0.0, 4.126], [1.557, 2.697, 4.126], [1.557, 5.394, 4.126], [3.893, 1.348, 4.126], [3.893, 4.045, 4.126], [3.893, 6.742, 4.126], [6.228, 0.0, 4.126], [6.228, 2.697, 4.126], [-3.114, 5.394, 4.126], [-0.779, 1.348, 4.126], [-1.562, 5.385, 6.271], [3.11, -0.003, 6.245], [0.778, 1.347, 6.245], [0.775, 4.038, 6.255], [0.778, 6.738, 6.245], [3.11, 2.686, 6.262], [3.113, 5.393, 6.245], [7.778, -0.009, 6.262], [5.446, 1.342, 6.258], [5.449, 4.042, 6.256], [-3.897, 6.736, 6.255], [-1.56, 2.694, 6.256], [-0.772, 4.048, 8.412], [-0.771, 6.756, 8.393], [1.559, 0.003, 8.367], [1.559, 2.699, 8.403], [1.559, 5.397, 8.367], [3.894, 1.348, 8.402], [3.885, 4.055, 8.392], [3.893, 6.746, 8.403], [6.227, 0.001, 8.402], [6.23, 2.699, 8.378], [-3.116, 5.401, 8.412], [-0.766, 1.347, 8.392], [7.795, -5.386, 10.454], [3.092, -0.015, 10.466], [5.448, -1.375, 10.466], [5.486, -4.023, 10.479], [5.45, -6.767, 10.469], [3.134, -2.662, 10.469], [3.105, -5.42, 10.489], [-1.555, 0.013, 10.454], [0.78, -1.306, 10.479], [0.761, -4.067, 10.489], [10.126, -6.734, 10.477], [7.763, -2.709, 10.469], [2.323, -4.068, 11.532], [9.32, -2.691, 11.525], [4.668, -0.006, 11.53], [4.688, -5.411, 11.525]], "held_atoms": [0, 1, 2, 3, 4, 5, 6, 7, 8, 9, 10, 11, 12, 13, 14, 15, 16, 17, 18, 19, 20, 21, 22, 23], "kicked_atoms": [60], "direction_of_the_kick": [0, 0, 1], "moves_of_over_0.2_Å_by_the_end_of_the_trial_at_3.034_eV": {"H 60": [-0.1, -0.18, 2.44]}}, "run_times": ["r²SCAN relaxation in VASP (64 atoms): 520 s on 32 vCPUs (AMD EPYC).", "single point in VASP (r²SCAN), 7 runs (63 to 64 atoms): 187 to 1,442 s each on 32 vCPUs (AMD EPYC, Intel Xeon).", "single points of a free atom or molecule in VASP, in several spin states (r²SCAN) (1 atoms): 19 s on 16 vCPUs (Intel Xeon).", "a leg of a r²SCAN trajectory in VASP, 3 runs (64 atoms): 1,928 to 3,504 s each on 32 vCPUs (AMD EPYC).", "single points in VASP (r²SCAN, r²SCAN+rVV10, PBEsol, RPBE), 2 runs (63 to 64 atoms): 462 to 749 s each on 32 vCPUs (AMD EPYC).", "single points of a free atom or molecule in VASP, in several spin states (r²SCAN, r²SCAN+rVV10, PBEsol, RPBE) (1 atoms): 44 s on 16 vCPUs (Intel Xeon).", "r²SCAN single point in VASP, with Bader's charges by critic2 (64 atoms): 213 s on 32 vCPUs (Intel Xeon)."]}